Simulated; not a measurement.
{"formula": "Mn3TeO6", "space_group": "R-3", "property": "band gap", "method": {"name": "HSE06, without phonons or spin–orbit coupling, but for the values that name the coupling", "program": "dft", "known_error": "In our tests on eight chalcogenides of divalent manganese, HSE06 missed the measured gap by 0.3 eV on average, and was about 1 eV too narrow in the one oxide."}, "notes": ["Whether the gap is direct is judged in the zone of the magnetic cell, which is twice as large as the crystal's primitive cell and folds its bands.", "Excitations within a partly filled d shell can absorb light far below this gap.", "That is with the moments along c, and is only an estimate, since a magnet's band edges may be other states in the two methods.", "The remaining notes are on the crystal's structure and ground state.", "r²SCAN+U can choose the wrong magnetic order, or give one to a crystal that really has none."], "values": {"band_gap_eV": 2.51, "gap_type": "direct", "least_direct_gap_eV": 2.51, "band_gap_with_spin_orbit_eV": 2.51, "sizes_of_the_largest_moments_within_atomic_spheres_μB": {"Mn": 4.2}}, "structure": {"cell": {"a": 8.885, "c": 10.714}, "sites": [["Mn", "18f", 0.0382, 0.264, 0.2134], ["Te", "3a", 0, 0, 0], ["Te", "3b", 0, 0, 0.5], ["O", "18f", 0.0265, 0.1831, 0.889], ["O", "18f", 0.0318, 0.1974, 0.403]], "relaxed_in": "r²SCAN+U (U = 1.7 eV on Mn)", "starting_structure": "a measured one from the Crystallography Open Database"}, "measured": ["The measured optical gap is 2.6 eV, from a plot for an indirect gap, at room temperature, by diffuse reflectance, on a powder, taken here to be of the form with space group R-3 (Arévalo-López et al., Chemical Communications, 2019).", "A measured optical gap includes the effect of vibrations, which usually narrow it, by as much as 1 eV in the widest gaps. The exciton's binding lowers it too, and only some calculations include that. It can lie above a calculated one where the gap is indirect or forbidden, or where it is read from a Tauc plot, which depends on the kind of transition that is assumed."], "ground_state": {"method": "r²SCAN+U", "program": "dft", "energy_above_hull_meV_per_atom": 9, "band_gap_eV": 1.55, "band_gap_with_spin_orbit_eV": 1.55, "magnetic_order": "antiferromagnetic"}, "notes_on_the_results": {"notes": ["Spin–orbit coupling doesn't change the gap in r²SCAN+U on this structure, and so is taken not to change HSE06's."]}, "run_times": {"this_property": ["HSE06 single point with band energies (40 atoms, 16 k-points, bands at 4 k-points, spin-polarised): 67 s on 32 vCPUs (AMD EPYC)."]}}